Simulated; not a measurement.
{"formula": "FePt4CuGa2", "space_group": "P4/mmm", "property": "magnetocrystalline anisotropy and orbital moments", "method": {"name": "r²SCAN with spin–orbit coupling, in the projected form, by second variation, summed by tetrahedra", "program": "dft", "known_error": "On 20 ferromagnetic metals in our tests, given their measured structures and orders, it had the measured easy direction for 16 and the anisotropy constant within a factor of two for 10, but another order can reverse its sign. r²SCAN has no unique form for spins that can tilt. On 60 random magnets with small cells, in the DFT code but with smearing, older PAW data and coarser k-meshes, the spin–orbit part in its multicollinear form, which we trust less, differed from the projected form's by a median of 21%, and had the other sign for 6. In the projected form, second variation came within 10% of self-consistent runs for 56 of the 58 of those that had both."}, "notes": ["The anisotropy field is 2K/M, the magnetic hardness is √(K/μ₀M²), and the bound on the energy product is for a coercivity as large as that field.", "With so heavy an element, second variation can be a third off a self-consistent result.", "The anisotropy is for 0 K, and includes the dipolar energy. We haven't tested the orbital moments against measurements.", "An element's sites are numbered as they come in the structure.", "The remaining notes are on the crystal's structure and ground state.", "r²SCAN puts the magnetic metals Cr, Fe and Co too low in energy beside many of their compounds, so one that has been made can seem unstable, most of all where that element is among its competing phases.", "r²SCAN can give a metal moments that are too large, or that the real one lacks, and can choose the wrong order."], "values": {"anisotropy_constant_MJ_per_m3": 3.66, "anisotropy_energy_meV_per_magnetic_atom": 2.6, "easy_axis": "c", "direction_is_clear_of_the_k_point_error": true, "anisotropy_field_T": 25, "magnetic_hardness_parameter": 5.93, "bound_on_the_energy_product_kJ_per_m3": 26, "spin_magnetisation_T": 0.36, "orbital_moments_μB": {"spins along c": {"Fe": 0.019, "Pt": 0.021, "Ga1": 0.001}, "spins along a": {"Fe": 0.053, "Pt": 0.025, "Ga1": -0.005}}}, "structure": {"cell": {"a": 4.509, "c": 5.587}, "sites": [["Fe", "1a", 0, 0, 0], ["Pt", "4i", 0, 0.5, 0.2487], ["Cu", "1d", 0.5, 0.5, 0.5], ["Ga", "1b", 0, 0, 0.5], ["Ga", "1c", 0.5, 0.5, 0]], "relaxed_in": "r²SCAN", "starting_structure": "a calculated one from the Open Quantum Materials Database"}, "ground_state": {"method": "r²SCAN", "program": "dft", "energy_above_hull_meV_per_atom": 49, "magnetic_order": "ferromagnetic"}, "notes_on_the_results": {"notes": ["Spin–orbit coupling is added to the collinear state by second variation. In r²SCAN the spin moments within atomic spheres are Fe 3.29, Pt 0.09 μB.", "The easy axis is c. Spins at right angles to it, along a, cost 2.60 meV per magnetic atom more, so K = 3.66 MJ/m³, to within about 0.13 from the k-points and how they are summed.", "In meV per magnetic atom, the energy along a less that along c is made of +2.50 from spin–orbit coupling in second variation with smearing, +0.10 from removing the smearing and −0.01 from the dipolar fields between the atoms (without a sample's shape). Half the change in each element's spin–orbit energy is Fe −0.37, Pt +2.90, Cu −0.02, Ga +0.02. That splits what two elements cause together equally between them, and would add up to the first part if second order were exact.", "Orbital moments are means over a site's atoms, projected on orthogonalised (Löwdin) atomic orbitals, in second variation, and positive where parallel to the atom's spin.", "The dipolar part is summed over the spin density of the run without spin–orbit coupling. It leaves out each atom's field on itself, taking an atom to be all the points that lie nearest to it.", "In its projected form, r²SCAN sees the spin density only along the direction that is being tested, so a tilt of the spins away from that direction has no exchange field.", "The finest k-mesh has 10,368 points. The directions' energies are summed on it by tetrahedra, which have no smearing but converge more slowly with the k-mesh. The density, the spin and orbital moments and the elements' shares have a Gaussian smearing of 0.1 eV. The PAW data and the cutoff, of 627 eV, are the defaults of the DFT code."]}, "run_times": {"this_property": ["r²SCAN single point (8 atoms, 384 k-points, spin-polarised): 26 s on 4 vCPUs (Intel Xeon).", "NumPy and SciPy, dipolar sum over the spin density: 4 s on 4 vCPUs (Intel Xeon).", "r²SCAN single point with force-theorem magnetic anisotropy, continued from the converged state, 2 runs (8 atoms, 384 k-points, spin-polarised): 3.4 min (3,072-point k-mesh for the non-self-consistent bands) and 7.0 min (10,368-point k-mesh for the non-self-consistent bands) on 4 vCPUs (Intel Xeon).", "Together these used 43 vCPU-minutes."]}}